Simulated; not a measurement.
{"formula": "NiAuSn", "space_group": "Pnma", "property": "electric field gradients and quadrupole couplings", "method": {"name": "r²SCAN", "program": "our DFT code", "known_error": "These runs use's own PAW data, which differ from the ground state's."}, "notes": ["The gradients are for atoms at rest. Vzz is the tensor's principal value of largest size. A coupling is the size of eQVzz/h, for the isotope's tabulated quadrupole moment Q (Stone, IAEA, INDC(NDS)-0833, 2021).", "Spin–orbit coupling is left out, which can move the gradients at and beside Au and Sn. In our tests it moved some heavy elements' by next to nothing, and Bi's in Bi₂Se₃ by over half."], "caution": "Some of these results are doubtful; see the notes after them.", "values": {"sites": {"Ni": {"Vzz_1e21_V_per_m2": 1.34, "asymmetry": 0.16, "isotope": "61Ni", "quadrupole_coupling_size_MHz": 5.24, "highest_NQR_line_MHz": 2.63}, "Au": {"Vzz_1e21_V_per_m2": -25.1, "asymmetry": 0.76, "Vzz_axis": "towards a neighbouring Ni", "isotope": "197Au", "quadrupole_coupling_size_MHz": 332, "highest_NQR_line_MHz": 181}, "Sn": {"Vzz_1e21_V_per_m2": -18.5, "asymmetry": 0.91}}}, "structure": {"cell": {"a": 8.438, "b": 4.083, "c": 6.123}, "sites": [["Ni", "4c", 0.1062, 0.25, 0.0049], ["Au", "4c", 0.3866, 0.25, 0.7981], ["Sn", "4c", 0.3556, 0.25, 0.2503]], "relaxed_in": "r²SCAN", "starting_structure": "a calculated one from the Alexandria database"}, "ground_state": {"method": "r²SCAN", "program": "our DFT code", "energy_above_hull_meV_per_atom": 6, "magnetic_order": "none"}, "notes_on_the_results": {"notes": ["By Löwdin's projections in our DFT code, Au's d orbitals hold 9.66 electrons, and dxy + dx²−y² − (dxz + dyz)/2 − dz² is +0.04, with z along the axis of Vzz. These counts move charge from anions to cations, so they compare only between sites with like neighbours, and to about 0.03 electron. A positive imbalance makes Vzz more positive, but uneven p orbitals, which aren't counted, often outweigh it.", "The gradient at Au is less sure than the known error says. Those of linear gold(I) were 11 to 38% too small, and those of square-planar gold(III) up to 1.9 mm/s off, most of all where the measured one is near zero.", "The gradient at Ni is less sure than the known error says. In our repeats of gradients over 0.3 × 10²¹ V/m² that passed our other checks, our DFT code's and VASP's sizes differed by over a quarter at 17 of 48 sites of Ni, against 4% of the sites of most other elements.", "At Ni and Sn, a coarser mesh of k-points may change the gradient by up to a quarter, or by 0.04 × 10²¹ V/m² where it is small.", "Where the asymmetry is near 1, Vzz's sign and axis say little."]}, "run_times": {"this_property": ["Our DFT code, r²SCAN single point with electric field gradients (12 atoms, 924 k-points): 2.2 min on 4 vCPUs (Intel Xeon).", "Our DFT code, r²SCAN single point with electric field gradients on a coarser k-mesh as a check (12 atoms, 420 k-points): 40 s on 4 vCPUs (Intel Xeon).", "Our DFT code, r²SCAN single point (12 atoms, 420 k-points): 54 s on 4 vCPUs (AMD EPYC).", "Together these used 15 vCPU-minutes."]}}